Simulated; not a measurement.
{"formula": "Ag6Si2O7", "space_group": "P2_1", "property": "band gap", "method": {"name": "HSE06, without phonons or spin–orbit coupling, but for the values that name the coupling", "program": "dft", "known_error": "In our tests on 80 compounds of Cu or Ag, HSE06 missed the measured gap by 0.35 eV on average, and was usually too narrow."}, "notes": ["Coordinates of k are in the reciprocal axes of the conventional cell."], "caution": "The crystal's structure or ground state is in some doubt; see the notes after the results.", "structure": {"cell": {"a": 5.327, "b": 9.839, "c": 15.815, "beta": 90.44}, "sites": [["Ag", "2a", 0.1747, -0.0139, 0.0748], ["Ag", "2a", 0.2729, 0.0109, 0.8037], ["Ag", "2a", 0.2738, 0.0311, 0.2929], ["Ag", "2a", 0.293, 0.24, 0.9835], ["Ag", "2a", 0.2656, 0.2949, 0.6606], ["Ag", "2a", 0.2908, 0.2762, 0.452], ["Ag", "2a", 0.2826, 0.0053, 0.5748], ["Ag", "2a", 0.2933, 0.292, 0.1888], ["Ag", "2a", 0.268, 0.4951, 0.3251], ["Ag", "2a", 0.2737, 0.7963, 0.9165], ["Ag", "2a", 0.2937, 0.8311, 0.4264], ["Ag", "2a", 0.3061, 0.5, 0.8243], ["Si", "2a", 0.2326, 0.7445, 0.6938], ["Si", "2a", 0.2475, 0.5428, 0.0647], ["Si", "2a", 0.2338, 0.5614, 0.5354], ["Si", "2a", 0.2843, 0.7555, 0.1995], ["O", "2a", 0.082, 0.8481, 0.2489], ["O", "2a", 0.1207, 0.4096, 0.5514], ["O", "2a", 0.1441, 0.3871, 0.0773], ["O", "2a", 0.1361, 0.6351, 0.1443], ["O", "2a", 0.139, 0.9029, 0.6857], ["O", "2a", 0.1167, 0.6786, 0.7788], ["O", "2a", 0.1236, 0.6621, 0.6106], ["O", "2a", 0.1331, 0.602, 0.9768], ["O", "2a", 0.137, 0.6204, 0.4453], ["O", "2a", 0.4589, 0.0571, 0.456], ["O", "2a", 0.4466, 0.0445, 0.9329], ["O", "2a", 0.459, 0.2358, 0.3093], ["O", "2a", 0.4415, 0.8457, 0.1297], ["O", "2a", 0.4764, 0.677, 0.2637]], "relaxed_in": "r²SCAN", "starting_structure": "a measured one from the Crystallography Open Database"}, "values": {"band_gap_eV": 1.49, "gap_type": "indirect", "valence_top_at": "zone-boundary point k = (0.5, 0, −0.5)", "conduction_bottom_at": "Γ", "least_direct_gap_eV": 1.81, "least_direct_gap_at": "Γ", "band_gap_with_spin_orbit_eV": 1.48}, "ground_state": {"method": "r²SCAN", "program": "dft", "energy_above_hull_meV_per_atom": 20, "band_gap_eV": 0.57, "magnetic_order": "none"}, "notes_on_the_results": {"notes": ["The gap with spin–orbit coupling is HSE06's, less the 0.01 eV that the coupling takes from the gap in r²SCAN on this structure.", "The remaining notes are on the crystal's structure and ground state.", "The crystal's relaxation moved far from the starting structure."]}, "run_times": {"this_property": ["HSE06 single point with band energies (60 atoms, 8 k-points, bands at 4 k-points): 2.2 min on 32 vCPUs (Intel Xeon).", "r²SCAN+SOC single point with band energies (60 atoms, 24 k-points, with a search for the band edges over many further k-points): 27 min on 16 vCPUs (Intel Xeon).", "Together these used 8.3 vCPU-hours.", "Of these, the runs added for a study of the band edges with spin–orbit coupling (methods run: r²SCAN+SOC) used 7.1 vCPU-hours.", "A calculation may also rest on runs that weren't added for it."]}}